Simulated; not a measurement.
{"formula": "La2Ag2O2SeS", "space_group": "P4mm", "property": "Seebeck coefficient against doping and temperature", "of": {"carriers": "electrons"}, "method": {"name": "Boltzmann equation at a constant relaxation time, on HSE06's bands with spin–orbit coupling, as our own script fitted them to its levels and r²SCAN's", "program": "The DFT code and BoltzTraP2 26.3.1", "known_error": "In our only tests with gaps over 1 eV in r²SCAN, on three oxides and TiCoSb, whose gaps reach 2.2 eV, it fell short of all 14 measured coefficients, typically by a third. Our checks add no k-points between the lines that a note describes, so a value can occasionally be off by several times what they show, above all where many bands cross near an edge, as in a supercell."}, "notes": ["Each mass is that of one parabolic band with as many electrons and the same conductivity or Seebeck coefficient.", "The values without an axis are for grains of all orientations side by side.", "While one sign of carrier conducts, the coefficient depends on how the relaxation time changes with energy, and not on its length. The second set of values has scattering in proportion to the density of states, which in doped crystals missed measurements by more, nearly always falling short, and sometimes had the wrong sign.", "The highest power factor is sought among the dopings of 10¹⁷ to 10²¹ per cm³ that give the coefficient the carriers' own sign, and leave the Fermi level within 0.5 eV of the gap.", "Doping only moves the Fermi level in the static crystal's bands, which is crude at 10²¹ per cm³. Phonon drag and polarons are left out, and whether the crystal can be so doped or so heated isn't calculated.", "The remaining notes are on the crystal's structure and ground state.", "r²SCAN puts Cu's and Ag's filled d levels too high, so such a compound's gap is typically 0.6 to 1.1 eV too narrow, and can close."], "caution": "Some of these results are doubtful; see the notes after them.", "structure": {"cell": {"a": 4.099, "c": 9.262}, "sites": [["Ag", "2c", 0.5, 0, 0], ["La", "1a", 0, 0, 0.3545], ["La", "1b", 0.5, 0.5, 0.6179], ["O", "2c", 0.5, 0, 0.4868], ["Se", "1a", 0, 0, 0.7983], ["S", "1b", 0.5, 0.5, 0.1865]], "relaxed_in": "r²SCAN", "starting_structure": "a calculated one from the Open Quantum Materials Database"}, "values": {"net_doping_per_cm3": [1e+18, 1e+19, 1e+20, 1e+21], "seebeck_coefficient_microvolt_per_K": {"300 K": [-351, -167, -49, null], "600 K": [-444, -251, -94, null], "900 K": [-501, -305, -132, null]}, "seebeck_coefficient_with_scattering_by_density_of_states_microvolt_per_K": {"300 K": [-303, -123, -19, null], "600 K": [-387, -196, -43, null], "900 K": [-438, -242, -70, null]}, "seebeck_coefficient_by_axis_microvolt_per_K": {"a": {"300 K": [-352, -168, -50, null], "600 K": [-445, -253, -97, null], "900 K": [-504, -309, -138, null]}, "c": {"300 K": [-350, -166, -46, null], "600 K": [-441, -248, -87, null], "900 K": [-491, -296, -116, null]}}, "conductivity_over_relaxation_time_1e18_per_ohm_m_s": {"300 K": [0.08, 0.78, 6.4, null], "600 K": [0.073, 0.71, 6.0, null], "900 K": [0.064, 0.63, 5.4, null]}, "conductivity_over_relaxation_time_by_axis_1e18_per_ohm_m_s": {"a": {"300 K": [0.085, 0.83, 6.8, null], "600 K": [0.077, 0.76, 6.5, null], "900 K": [0.069, 0.68, 5.9, null]}, "c": {"300 K": [0.071, 0.69, 5.4, null], "600 K": [0.064, 0.62, 5.0, null], "900 K": [0.055, 0.54, 4.4, null]}}, "fermi_level_above_the_conduction_band_bottom_eV": {"300 K": [-0.04, 0.04, 0.21, null], "600 K": [-0.14, -0.01, 0.19, null], "900 K": [-0.26, -0.08, 0.16, null]}, "conductivity_mass_in_electron_masses": {"300 K": [0.35, 0.36, 0.44, null], "600 K": [0.39, 0.4, 0.47, null], "900 K": [0.44, 0.45, 0.52, null]}, "seebeck_mass_in_electron_masses": {"300 K": [0.33, 0.33, 0.36, null], "600 K": [0.34, 0.34, 0.36, null], "900 K": [0.35, 0.35, 0.37, null]}, "highest_power_factor_over_relaxation_time_1e10_W_per_m_K2_s": {"300 K": 2.2, "600 K": 5.9, "900 K": 9.6}, "doping_at_that_power_factor_per_cm3": {"300 K": 2e+19, "600 K": 4e+19, "900 K": 7e+19}, "seebeck_coefficient_at_that_power_factor_microvolt_per_K": {"300 K": -138, "600 K": -141, "900 K": -152}, "gap_of_these_bands_eV": 2.16}, "ground_state": {"method": "r²SCAN", "program": "dft", "energy_above_hull_meV_per_atom": 1, "magnetic_order": "none"}, "notes_on_the_results": {"notes": ["The bands are r²SCAN's, corrected by a fit to HSE06's own levels at 42 k-points. Near the edges the fit misses a point that is left out of it by about 2 meV, on average.", "The bands have a gap of 2.16 eV, against a gap of 1.64 eV in r²SCAN with spin–orbit coupling. HSE06 places f bands only roughly, so these results would be unreliable if the narrow f bands of La lay near a band edge, which this calculation doesn't tell.", "Within 0.3 eV of their bottom, the conduction bands have minima at Γ (one valley).", "The sums count the calculated bands' states within 1.2 eV of the band edges, with BoltzTraP2's limit on the Fermi function's argument (fd._FD_XMAX) set to 60. For the second set, our script finds the mean squared velocity at each energy in bins of 0.005 meV, on up to eight randomly shifted k-meshes.", "BoltzTraP2 interpolated the bands from 419 k-points that symmetry leaves distinct, and misses further points near the edges by about 1 meV. The crystal's lattice planes lie up to 9.3 Å apart, so each k-point near a band edge was put on a line of 16 across the zone, at right angles to those planes. As a check, the sums were repeated with lines of half as many, and with a Fourier series that is smoother from one line to the next, each time with other random shifts. That changes the given tables of Seebeck coefficients and conductivities by 1% or less, with a coefficient's size taken as at least 86 μV/K and at most 500.", "A null Seebeck coefficient at one doping is where the Fermi level would lie over 0.5 eV beyond the gap, which wasn't calculated."]}, "run_times": {"this_property": ["r²SCAN+SOC single point with band energies, 3 runs (8 atoms, 64 k-points): from 12 s (bands at 40 k-points) to 17 s (bands at 48 k-points) on 16 vCPUs (AMD EPYC), summing to 43 s.", "r²SCAN+SOC single point with band energies, 2 runs (8 atoms, 64 k-points): 19 s (bands at 10 k-points) and 23 s (bands at 4 k-points) on 4 vCPUs (AMD EPYC).", "Gaussian-process model of a hybrid's correction to the bands, 3 runs: 2 s each on 4 vCPUs (AMD EPYC), summing to 6 s.", "HSE06+SOC single point with band energies, 2 runs (8 atoms, 32 k-points, light settings): 89 s (bands at 14 k-points) and 96 s (bands at 18 k-points) on 16 vCPUs (AMD EPYC).", "r²SCAN+SOC single point with band energies, 3 runs (8 atoms, 64 k-points): from 76 s (bands at 108 k-points) to 86 s (bands at 107 k-points) on 16 vCPUs (Intel Xeon), summing to 4.1 min.", "BoltzTraP2, band interpolation and Boltzmann transport, 3 runs (8 atoms, 12 bands): from 18 s (229 irreducible k-points) to 23 s (419 irreducible k-points) on 4 vCPUs (AMD EPYC), summing to 60 s.", "BoltzTraP2, band interpolation and search for valleys (8 atoms, 12 bands, 102 irreducible k-points): 3 s on 4 vCPUs (AMD EPYC).", "Together these used 2.2 vCPU-hours."]}}